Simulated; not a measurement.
{"formula": "KAuBrCl2", "space_group": "C2/m", "property": "orbital make-up of the electronic states", "method": {"name": "r²SCAN+rVV10, with Löwdin's projections of the states", "program": "our DFT code", "known_error": "In our tests on 61 crystals, our DFT code and VASP agreed within 0.05 eV on a centre and 1 point on a share nine times in ten, but another choice of orbitals often changes a share by 10 to 60% of itself, and typically moves a centre by 0.1 eV, or by 0.3 for an early metal's d and 0.7 for a metal's p."}, "notes": ["Our DFT code projects the states on free atoms' orbitals, made orthogonal by Löwdin's method, and our own script averages over energy, so counts and shares are approximate.", "A shell's centre is the mean energy of the middle 80% of its filled states, over all its element's atoms, and its marks are the means around their 10% and 90% points. Its count includes its share of the bonds, so a formally empty shell has one too.", "Energies are from the valence-band top, and states are counted down to −12 eV, or −17 for K 3p, Br 4p and Cl 3p. A shell may have gaps between its marks, so its centre is a mean and needn't be a level. Weight in a distant band can pull a mark far out, and the centre too.", "The shares of the highest filled and the lowest empty state are means over any states that are degenerate with them. Those within 0.3 eV can differ, since a flatter band nearby can outweigh that state.", "The rest of the states lies in shells that aren't named, such as most elements' outer s, or in no orbital, as between the atoms. Most metals' empty p shells aren't projected on, so their neighbours' counts and shares take in part of that weight.", "These states are calculated without spin–orbit coupling, which would split Au 5d and Br 4p.", "The remaining notes are on the crystal's structure and ground state.", "With spin–orbit coupling a gap in r²SCAN+rVV10 is usually too narrow, so it needn't be nearer the real one than the gap without."], "caution": "The crystal's structure or ground state is in some doubt; see the notes after the results.", "values": {"filled_shells": {"K 3p": {"electrons_per_atom": 6.0, "centre_eV": -12.3, "lower_mark_eV": -12.3, "upper_mark_eV": -12.3}, "Au 5d": {"electrons_per_atom": 9.3, "centre_eV": -2.85, "lower_mark_eV": -5.5, "upper_mark_eV": -0.6}, "Br 4p": {"electrons_per_atom": 5.5, "centre_eV": -1.63, "lower_mark_eV": -4.0, "upper_mark_eV": -0.2}, "Cl 3p": {"electrons_per_atom": 5.5, "centre_eV": -2.58, "lower_mark_eV": -5.2, "upper_mark_eV": -1.2}}, "shares_within_0.3_eV_of_the_valence_band_top_percent": {"Br 4p": 49, "Au 5d": 34, "Cl 3p": 8, "the rest": 9}, "shares_within_0.3_eV_of_the_conduction_band_bottom_percent": {"Cl 3p": 56, "Au 5d": 34, "Br 4p": 5, "the rest": 5}, "shares_of_the_highest_filled_state_percent": {"Br 4p": 69, "Au 5d": 29, "Cl 3p": 1, "the rest": 1}, "shares_of_the_lowest_empty_state_percent": {"Cl 3p": 57, "Au 5d": 32, "Br 4p": 6, "the rest": 5}}, "structure": {"cell": {"a": 11.368, "b": 6.78, "c": 8.205, "beta": 114.69}, "sites": [["K", "4i", 0.2128, 0, 0.7153], ["Au", "2a", 0, 0, 0], ["Au", "2d", 0, 0.5, 0.5], ["Br", "4i", 0.2339, 0, 0.1261], ["Cl", "8j", 0.0583, 0.2584, 0.3468]], "relaxed_in": "r²SCAN+rVV10", "starting_structure": "a calculated one, made by putting other elements into a structure from the Materials Project or the Crystallography Open Database and relaxing it with the learned potential PET-OMat"}, "ground_state": {"method": "r²SCAN+rVV10", "program": "our DFT code", "energy_above_hull_meV_per_atom": 17, "magnetic_order": "none"}, "notes_on_the_results": {"notes": ["The highest energy at which K 3p holds most of the states is −12.20 eV, and the next band begins 5.90 eV above that.", "The remaining notes are on the crystal's structure and ground state.", "In our tests on compounds of Rh, Ir, Pd, Pt or Au with oxygen or a halogen, so narrow a gap in r²SCAN+rVV10 was typically 45 to 65% narrower than HSE06's, which may itself be too wide."]}, "run_times": {"this_property": ["Our DFT code, r²SCAN+rVV10 single point with density of states (10 atoms, 100 k-points, 800-point k-mesh for the density of states): 37 s on 16 vCPUs (Intel Xeon)."]}}